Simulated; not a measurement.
{"material": "amorphous Hf₀.₆Si₀.₄O₂ on monolayer WSe₂", "family": "amorphous insulators on monolayer channels", "design": {"channel": "WSe2", "host": "Hf", "guest": "Si", "share": 0.4, "nitrogen": 0}, "what": "one periodic stack of amorphous Hf₀.₆Si₀.₄O₂ and monolayer WSe₂, with two interfaces", "formula": "Hf25W12H8O88Se24Si17", "method": "A stack is periodic, with one perfect trigonal prismatic sheet of 12 formula units between the two faces of a film of the insulator. The film was melted and quenched alone by the learned potential PET-MAD, with every mass set to 25 u, and four hydrogens on each face, which extra anions balance (two H₂O in an oxide). Restraints kept it within 21 Å, the anions apart, and each hydrogen on an anion near its face. That potential, with D3's dispersion, laid the sheet on the film and set the stack's height. Then r²SCAN+rVV10 relaxed its atoms for up to about eight steps at Γ, and r²SCAN at one other k-point lined up the sheet and the film's middle by the potentials at their atoms. The insulator's edges are medians over 6 cells of the glass alone, which PET-MAD quenched and r²SCAN relaxed. They are from PBE0 with 1/ε∞ of exact exchange, in one snapshot of PET-MAD's zero-point and 300 K vibrations. The sheet is cut from the 2H crystal, as r²SCAN+rVV10 relaxes that. Its edges are the free sheet's in HSE06, each moved as spin–orbit coupling moves r²SCAN's. The code is our DFT code, but for the crystal, the spin–orbit shifts and the glass's ε∞, which are VASP's.", "check_against_measurements": {"summary": "This method failed its check, against 20 barriers for holes by photoemission on MoS₂ and WS₂ of one or more layers. A change of insulator was 1.31 eV off (root mean square), where 0.5 was allowed and predicting no change gives 1.28. The values were 1.0 eV off, and the worst, one each of TiO₂ and ZnO, 2.5 eV. Three changes of channel on silica were 0.95 eV off, against 0.57. Six conduction edges by internal photoemission were from 0.4 eV too low to 1.4 eV too high. These figures are from before hydrogen was tethered to the anions in the melt. The channel's gap, which the barrier for electrons subtracts, is unchecked, as are the density, the permittivity and the bonds.", "properties": {}}, "caveats": ["The barriers rest on the dipoles of the film's faces, which the potential and the assumed amount of hydrogen set, and the standard errors leave that out. The potential feels no long-range field, and nothing keeps a film unpolarised. So a stack's barriers are for the film's middle, between faces whose own can differ by 2 eV. An insulator that is grown on a sheet may meet it quite differently, and its screening of the sheet's gap isn't included.", "A stack has a gap if r²SCAN gives it over 0.3 eV at its one k-point. The others are averaged in, and the mean is unsound if they are the majority.", "By our own rule, a cell is partly crystallised if its cations' strongest Bragg peak is over half a perfect crystal's. Glassy ones have 0.15 to 0.4 of it, and some lie between.", "The hybrid's gaps of these glasses can miss those of real films by about 2 eV either way. Silica's is 9.9 eV against a measured 8.9 (Afanas'ev and Stesmans, 2000).", "The quick quench leaves defects in some films, such as molecules of water, or silicon with under four anions."], "this_stack": {"electron_barrier_ev": 1.596, "hole_barrier_ev": 4.006, "r2scan_gap_at_one_k_point_ev": 2.287}, "mean_of_all_stacks": {"electron_barrier_ev": 1.664, "hole_barrier_ev": 3.944, "percent_with_a_gap": 100.0}, "partly_crystallised": false, "strongest_bragg_peak_of_the_cations": 0.261, "closest_pair_across_without_hydrogen": {"atoms": "Se–O", "angstrom": 3.15}, "hydrogens_on_no_anion": 0, "oxygens_with_two_or_more_hydrogens": 0, "silicons_with_under_four_anions": 0, "quench_ps": 14.4, "structure_from_learned_potential": {"lattice_angstrom": [[11.424, 0.0, 0.0], [-5.712, 9.894, 0.0], [0.0, 0.0, 26.777]], "sites_fractional": [["W", 0.1546, 0.6545, 0.0644], ["Se", 0.8216, 0.3216, 0.0021], ["Se", 0.8214, 0.3203, 0.1268], ["W", 0.3214, 0.9882, 0.0639], ["Se", 0.9872, 0.6534, 0.0028], ["Se", 0.9882, 0.655, 0.1267], ["W", 0.1548, 0.1551, 0.0641], ["Se", 0.8219, 0.8216, 0.0027], ["Se", 0.8214, 0.8216, 0.1263], ["W", 0.321, 0.4873, 0.0641], ["Se", 0.9883, 0.1548, 0.0019], ["Se", 0.9884, 0.1549, 0.1265], ["W", 0.4882, 0.8218, 0.064], ["Se", 0.1546, 0.4883, 0.002], ["Se", 0.1548, 0.4878, 0.1263], ["W", 0.4873, 0.3205, 0.0646], ["Se", 0.1542, 0.9874, 0.002], ["Se", 0.154, 0.9882, 0.1257], ["W", 0.6548, 0.6543, 0.0646], ["Se", 0.3218, 0.3209, 0.0019], ["Se", 0.3209, 0.3211, 0.1265], ["W", 0.8216, 0.9887, 0.0643], ["Se", 0.4885, 0.6544, 0.0022], ["Se", 0.4879, 0.6547, 0.1262], ["W", 0.655, 0.1544, 0.0641], ["Se", 0.3209, 0.8213, 0.0019], ["Se", 0.3214, 0.8217, 0.1261], ["W", 0.8214, 0.487, 0.0651], ["Se", 0.4882, 0.1546, 0.0019], ["Se", 0.4883, 0.1544, 0.1261], ["W", 0.9879, 0.821, 0.0644], ["Se", 0.6548, 0.4858, 0.0034], ["Se", 0.6543, 0.4878, 0.1268], ["W", 0.9881, 0.3212, 0.0642], ["Se", 0.6549, 0.9881, 0.0019], ["Se", 0.6546, 0.9879, 0.1264], ["O", 0.6306, 0.4782, 0.6536], ["O", 0.8144, 0.2977, 0.7453], ["Si", 0.4886, 0.4404, 0.7755], ["Hf", 0.5592, 0.2179, 0.4847], ["O", 0.9413, 0.3226, 0.5234], ["Hf", 0.4598, 0.1802, 0.3465], ["Si", 0.1926, 0.2745, 0.74], ["Si", 0.5534, 0.5246, 0.4777], ["O", 0.6943, 0.2623, 0.8406], ["O", 0.0813, 0.9902, 0.2678], ["O", 0.7998, 0.803, 0.5834], ["Hf", 0.3521, 0.4727, 0.5847], ["Hf", 0.425, 0.009, 0.6565], ["O", 0.0752, 0.3133, 0.7447], ["Hf", 0.4759, 0.7216, 0.4946], ["O", 0.8239, 0.7829, 0.2556], ["Hf", 0.0129, 0.6849, 0.8207], ["O", 0.7985, 0.0011, 0.719], ["O", 0.4264, 0.0593, 0.7993], ["Si", 0.2192, 0.2619, 0.3686], ["O", 0.1424, 0.3901, 0.6056], ["O", 0.4625, 0.8718, 0.5527], ["O", 0.464, 0.5742, 0.6425], ["O", 0.2683, 0.8065, 0.827], ["O", 0.1014, 0.7558, 0.3909], ["Si", 0.7264, 0.495, 0.3258], ["O", 0.2855, 0.7728, 0.6275], ["Si", 0.9103, 0.749, 0.581], ["O", 0.1432, 0.9186, 0.7996], ["Hf", 0.5457, 0.3077, 0.6137], ["O", 0.1519, 0.3357, 0.3375], ["Si", 0.6951, 0.6271, 0.8464], ["O", 0.9173, 0.8633, 0.7572], ["O", 0.4148, 0.1742, 0.6661], ["O", 0.7002, 0.5428, 0.4627], ["Si", 0.2817, 0.2892, 0.4751], ["O", 0.9557, 0.5869, 0.4702], ["O", 0.3966, 0.3256, 0.5898], ["Hf", 0.7751, 0.1526, 0.696], ["O", 0.1377, 0.1194, 0.5736], ["O", 0.9857, 0.7515, 0.6319], ["O", 0.186, 0.9117, 0.4617], ["Si", 0.3065, 0.7592, 0.5694], ["O", 0.5465, 0.5019, 0.8302], ["O", 0.8353, 0.6039, 0.5567], ["O", 0.0059, 0.5112, 0.8219], ["Hf", 0.8611, 0.9221, 0.5103], ["O", 0.29, 0.0115, 0.3247], ["O", 0.2318, 0.3533, 0.5195], ["Si", 0.0298, 0.4268, 0.6307], ["O", 0.7071, 0.632, 0.9072], ["O", 0.2527, 0.3376, 0.423], ["O", 0.0462, 0.7638, 0.8903], ["O", 0.327, 0.3714, 0.7733], ["Hf", 0.1236, 0.7498, 0.6771], ["O", 0.6752, 0.1309, 0.4993], ["O", 0.6711, 0.9858, 0.6373], ["O", 0.112, 0.1024, 0.3771], ["O", 0.5197, 0.6196, 0.4436], ["O", 0.4927, 0.1659, 0.416], ["Hf", 0.0451, 0.4698, 0.7545], ["Hf", 0.0251, 0.6648, 0.3246], ["Si", 0.2039, 0.9544, 0.2735], ["O", 0.7684, 0.3589, 0.4561], ["O", 0.2454, 0.5874, 0.7603], ["O", 0.1309, 0.121, 0.7615], ["Si", 0.0374, 0.3769, 0.3498], ["Hf", 0.0655, 0.9264, 0.4054], ["O", 0.6345, 0.3353, 0.3233], ["O", 0.003, 0.8631, 0.5386], ["O", 0.0475, 0.6709, 0.7436], ["O", 0.9007, 0.2774, 0.6417], ["Hf", 0.1658, 0.7316, 0.4584], ["Hf", 0.8633, 0.2212, 0.4552], ["O", 0.1419, 0.9447, 0.7009], ["O", 0.7083, 0.7453, 0.6797], ["O", 0.7678, 0.0826, 0.4025], ["O", 0.0769, 0.5299, 0.6775], ["O", 0.2411, 0.2763, 0.6829], ["O", 0.2582, 0.9836, 0.6098], ["O", 0.3194, 0.8634, 0.7114], ["O", 0.8519, 0.0538, 0.5717], ["O", 0.9598, 0.8278, 0.3406], ["O", 0.1387, 0.7911, 0.2727], ["O", 0.9975, 0.3558, 0.4092], ["O", 0.5443, 0.3419, 0.7592], ["Si", 0.9303, 0.9017, 0.2931], ["O", 0.9054, 0.8708, 0.446], ["Hf", 0.8646, 0.4563, 0.5359], ["O", 0.453, 0.3578, 0.4772], ["O", 0.3144, 0.0255, 0.2286], ["O", 0.2847, 0.0113, 0.8843], ["O", 0.2118, 0.1304, 0.4799], ["Hf", 0.6484, 0.0267, 0.564], ["Si", 0.8133, 0.5131, 0.4377], ["O", 0.817, 0.6094, 0.8249], ["Hf", 0.7166, 0.8169, 0.755], ["Hf", 0.3609, 0.7765, 0.7678], ["O", 0.3577, 0.2776, 0.3464], ["O", 0.4127, 0.1, 0.5264], ["Si", 0.2895, 0.9601, 0.8285], ["Hf", 0.0388, 0.2249, 0.5539], ["O", 0.322, 0.6281, 0.552], ["Si", 0.076, 0.9626, 0.7534], ["O", 0.516, 0.5701, 0.5322], ["O", 0.6657, 0.8755, 0.5079], ["O", 0.8269, 0.5373, 0.3784], ["O", 0.2004, 0.7785, 0.535], ["Hf", 0.1932, 0.1052, 0.6462], ["Si", 0.5882, 0.5846, 0.6749], ["Hf", 0.7677, 0.0868, 0.3317], ["O", 0.9946, 0.5088, 0.5903], ["O", 0.6628, 0.3445, 0.5491], ["O", 0.5825, 0.0986, 0.7109], ["Hf", 0.2133, 0.0008, 0.5337], ["O", 0.8524, 0.9834, 0.3069], ["O", 0.8494, 0.5643, 0.2864], ["O", 0.6359, 0.5669, 0.3284], ["O", 0.3395, 0.7365, 0.454], ["O", 0.956, 0.1209, 0.4864], ["O", 0.7052, 0.7635, 0.8255], ["O", 0.9978, 0.0406, 0.6558], ["O", 0.5757, 0.0591, 0.3176], ["O", 0.5602, 0.5719, 0.7362], ["O", 0.5738, 0.1285, 0.6064], ["Hf", 0.606, 0.2172, 0.7762], ["O", 0.5489, 0.8268, 0.7637], ["Hf", 0.8115, 0.9274, 0.6412], ["O", 0.9002, 0.272, 0.319], ["O", 0.0815, 0.5292, 0.3334], ["H", 0.5001, 0.9715, 0.3096], ["H", 0.8369, 0.7055, 0.2523], ["H", 0.3067, 0.9684, 0.2008], ["H", 0.675, 0.6542, 0.3123], ["H", 0.966, 0.7516, 0.907], ["H", 0.7885, 0.3297, 0.8444], ["H", 0.6384, 0.6419, 0.9243], ["H", 0.2016, 0.9412, 0.8998]]}, "structure_after_r2scan": {"lattice_angstrom": [[11.424, 0.0, 0.0], [-5.712, 9.894, 0.0], [0.0, 0.0, 26.777]], "sites_fractional": [["W", 0.1479, 0.6995, 0.0825], ["Se", 0.8152, 0.3667, 0.0201], ["Se", 0.8154, 0.3663, 0.1451], ["W", 0.3154, 0.0329, 0.0822], ["Se", 0.9812, 0.699, 0.02], ["Se", 0.9815, 0.7, 0.1451], ["W", 0.1487, 0.1999, 0.0823], ["Se", 0.8151, 0.8662, 0.0198], ["Se", 0.8158, 0.868, 0.1443], ["W", 0.315, 0.533, 0.0827], ["Se", 0.9824, 0.2005, 0.0199], ["Se", 0.9818, 0.1995, 0.1447], ["W", 0.482, 0.8665, 0.0824], ["Se", 0.1485, 0.5332, 0.0201], ["Se", 0.1482, 0.533, 0.145], ["W", 0.4813, 0.3664, 0.0829], ["Se", 0.1488, 0.0331, 0.0199], ["Se", 0.1486, 0.033, 0.1445], ["W", 0.6488, 0.7001, 0.0827], ["Se", 0.3155, 0.3667, 0.0202], ["Se", 0.3145, 0.3662, 0.1451], ["W", 0.8154, 0.0336, 0.082], ["Se", 0.4818, 0.6995, 0.0202], ["Se", 0.482, 0.6999, 0.1449], ["W", 0.6489, 0.1999, 0.0825], ["Se", 0.3148, 0.8659, 0.02], ["Se", 0.3152, 0.866, 0.1447], ["W", 0.8151, 0.533, 0.0828], ["Se", 0.4821, 0.2003, 0.0201], ["Se", 0.4822, 0.1996, 0.1448], ["W", 0.9818, 0.8662, 0.0822], ["Se", 0.648, 0.5324, 0.0207], ["Se", 0.6486, 0.5335, 0.1453], ["W", 0.9818, 0.3665, 0.0825], ["Se", 0.6482, 0.0333, 0.0199], ["Se", 0.649, 0.0331, 0.1448], ["O", 0.6412, 0.4745, 0.6495], ["O", 0.7759, 0.27, 0.7237], ["Si", 0.4997, 0.4283, 0.7711], ["Hf", 0.5579, 0.2042, 0.4797], ["O", 0.947, 0.3119, 0.5191], ["Hf", 0.4429, 0.1535, 0.3414], ["Si", 0.2081, 0.2666, 0.7371], ["Si", 0.5563, 0.5082, 0.4682], ["O", 0.6827, 0.2199, 0.8271], ["O", 0.07, 0.9791, 0.2697], ["O", 0.79, 0.7827, 0.5766], ["Hf", 0.365, 0.4724, 0.5772], ["Hf", 0.4326, 0.9907, 0.6402], ["O", 0.105, 0.3231, 0.7397], ["Hf", 0.4796, 0.7043, 0.4797], ["O", 0.814, 0.7648, 0.2537], ["Hf", 0.0305, 0.67, 0.8174], ["O", 0.7958, 0.9969, 0.7056], ["O", 0.4128, 0.0256, 0.7862], ["Si", 0.2086, 0.2472, 0.3651], ["O", 0.1601, 0.3992, 0.5991], ["O", 0.4451, 0.8915, 0.5694], ["O", 0.4718, 0.5674, 0.637], ["O", 0.2677, 0.7939, 0.8196], ["O", 0.0878, 0.7318, 0.3866], ["Si", 0.7153, 0.4717, 0.3207], ["O", 0.2374, 0.703, 0.6187], ["Si", 0.9081, 0.739, 0.5759], ["O", 0.1357, 0.9053, 0.7976], ["Hf", 0.562, 0.3091, 0.608], ["O", 0.147, 0.3232, 0.3319], ["Si", 0.7126, 0.6148, 0.8402], ["O", 0.9179, 0.8696, 0.7509], ["O", 0.4234, 0.1584, 0.6503], ["O", 0.7026, 0.5244, 0.4553], ["Si", 0.2794, 0.2785, 0.4707], ["O", 0.9588, 0.5664, 0.4631], ["O", 0.4216, 0.3372, 0.5816], ["Hf", 0.7516, 0.1319, 0.6767], ["O", 0.1575, 0.1203, 0.5688], ["O", 0.9734, 0.7398, 0.6286], ["O", 0.1848, 0.8986, 0.4566], ["Si", 0.3018, 0.7447, 0.5652], ["O", 0.5663, 0.4835, 0.8251], ["O", 0.8501, 0.6009, 0.5467], ["O", 0.0363, 0.5032, 0.8152], ["Hf", 0.8572, 0.9074, 0.5055], ["O", 0.2403, 0.9806, 0.3435], ["O", 0.233, 0.343, 0.5157], ["Si", 0.0355, 0.4123, 0.627], ["O", 0.7347, 0.6228, 0.9007], ["O", 0.2496, 0.3282, 0.4186], ["O", 0.061, 0.7436, 0.8873], ["O", 0.3385, 0.363, 0.7721], ["Hf", 0.1203, 0.7362, 0.6698], ["O", 0.6718, 0.1162, 0.4945], ["O", 0.6502, 0.9405, 0.6281], ["O", 0.0915, 0.0925, 0.3762], ["O", 0.5257, 0.602, 0.4314], ["O", 0.4882, 0.1496, 0.4107], ["Hf", 0.1117, 0.4977, 0.75], ["Hf", 0.0123, 0.6436, 0.3206], ["Si", 0.1872, 0.9434, 0.2858], ["O", 0.7672, 0.3389, 0.4499], ["O", 0.3012, 0.6298, 0.75], ["O", 0.1383, 0.1154, 0.7608], ["Si", 0.0275, 0.3571, 0.3443], ["Hf", 0.0692, 0.9189, 0.4001], ["O", 0.6188, 0.3121, 0.3197], ["O", 0.0048, 0.8631, 0.5365], ["O", 0.0702, 0.6703, 0.7392], ["O", 0.9279, 0.2484, 0.6289], ["Hf", 0.1664, 0.7194, 0.4516], ["Hf", 0.8657, 0.2058, 0.4525], ["O", 0.1422, 0.9365, 0.6984], ["O", 0.7128, 0.7355, 0.6767], ["O", 0.7598, 0.0652, 0.4005], ["O", 0.0686, 0.5053, 0.6757], ["O", 0.2545, 0.2574, 0.6806], ["O", 0.2454, 0.9508, 0.6054], ["O", 0.3201, 0.8546, 0.6928], ["O", 0.8463, 0.0346, 0.5672], ["O", 0.9464, 0.8097, 0.3389], ["O", 0.137, 0.7867, 0.2743], ["O", 0.9933, 0.3382, 0.4041], ["O", 0.5405, 0.3223, 0.7496], ["Si", 0.915, 0.8831, 0.2919], ["O", 0.9056, 0.8579, 0.4429], ["Hf", 0.8675, 0.4433, 0.5309], ["O", 0.4514, 0.3434, 0.4698], ["O", 0.3376, 0.0492, 0.261], ["O", 0.3018, 0.0121, 0.8773], ["O", 0.2147, 0.1191, 0.4736], ["Hf", 0.6499, 0.0096, 0.5587], ["Si", 0.8158, 0.4932, 0.4314], ["O", 0.8353, 0.6018, 0.8166], ["Hf", 0.7196, 0.8132, 0.7509], ["Hf", 0.3953, 0.8259, 0.7578], ["O", 0.3429, 0.2528, 0.3426], ["O", 0.4184, 0.0973, 0.5271], ["Si", 0.2844, 0.9445, 0.8232], ["Hf", 0.0363, 0.2119, 0.5577], ["O", 0.3545, 0.6435, 0.5427], ["Si", 0.0779, 0.9568, 0.7507], ["O", 0.5217, 0.5622, 0.5206], ["O", 0.6518, 0.863, 0.504], ["O", 0.8227, 0.5133, 0.3718], ["O", 0.2005, 0.7601, 0.5269], ["Hf", 0.1966, 0.0869, 0.6424], ["Si", 0.5929, 0.5761, 0.6712], ["Hf", 0.7517, 0.0655, 0.3299], ["O", 0.9704, 0.4794, 0.5915], ["O", 0.6658, 0.3368, 0.5412], ["O", 0.5573, 0.047, 0.7042], ["Hf", 0.2149, 0.9928, 0.5287], ["O", 0.8331, 0.9607, 0.3054], ["O", 0.8372, 0.5442, 0.281], ["O", 0.6252, 0.5436, 0.326], ["O", 0.3427, 0.7284, 0.4444], ["O", 0.956, 0.1066, 0.4856], ["O", 0.7093, 0.7445, 0.8187], ["O", 0.003, 0.0309, 0.6441], ["O", 0.5585, 0.0359, 0.3151], ["O", 0.5637, 0.5608, 0.7322], ["O", 0.631, 0.1463, 0.6095], ["Hf", 0.6001, 0.1933, 0.7623], ["O", 0.5742, 0.8531, 0.7656], ["Hf", 0.8116, 0.9122, 0.6368], ["O", 0.8882, 0.248, 0.3156], ["O", 0.0679, 0.5076, 0.3262], ["H", 0.5036, 0.9766, 0.2886], ["H", 0.829, 0.6886, 0.2496], ["H", 0.355, 0.053, 0.2255], ["H", 0.6624, 0.6325, 0.3115], ["H", 0.9824, 0.7274, 0.9061], ["H", 0.7746, 0.2784, 0.8374], ["H", 0.6751, 0.6404, 0.9205], ["H", 0.2275, 0.9516, 0.8988]]}, "definitions": "The barrier for holes is the channel's valence edge less the insulator's, and that for electrons is the insulator's conduction edge less the channel's. By our own rule, the glass's valence edge passes over one filled level for every 20 anions, which in oxides usually puts it 0.2 to 0.7 eV under the highest, and with nitrogen can put it further. Its conduction edge passes over up to as many empty levels that are spread over fewer than ten atoms.", "run_times": ["r²SCAN and HSE06 on the channel in our DFT code, 2 runs (3 to 12 atoms): 24 to 45 s each on 16 vCPUs (AMD EPYC, Intel Xeon).", "melt, quench and vibrations of the glass with PET-MAD, 6 runs (105 atoms): 1,187 to 1,259 s each on 4 vCPUs (Intel Xeon).", "r²SCAN relaxation of the glass in our DFT code, 6 runs (105 atoms): 178 to 429 s each on 16 vCPUs (AMD EPYC, Intel Xeon).", "levels of the glass in our DFT code, once with HSE06 and twice with dielectric-dependent PBE0, 6 runs (105 atoms): 356 to 573 s each on 16 vCPUs (AMD EPYC, Intel Xeon).", "melt and quench of the film with PET-MAD, 16 runs (138 atoms): 2,014 to 2,903 s each on 4 vCPUs (AMD EPYC).", "relaxation of the sheet on the film with PET-MAD and D3, 16 runs (174 atoms): 457 to 804 s each on 4 vCPUs (AMD EPYC).", "r²SCAN+rVV10 relaxation of the stack in our DFT code, 16 runs (174 atoms): 129 to 276 s each on 16 vCPUs (AMD EPYC, Intel Xeon)."]}